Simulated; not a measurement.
{"formula": "C6H15Cl2N", "space_group": "P-1", "property": "spin–orbit splittings at the band edges", "method": {"name": "r²SCAN with spin–orbit coupling", "program": "dft", "known_error": "In our tests on 11 semiconductors with no atom heavier than tellurium, r²SCAN's split-off energies were typically 5% under the measured ones (in Carrier and Wei, arXiv:cond-mat/0403409), while its gaps are usually too narrow, and its spin splittings have had only one test against measurement (Sakano et al., arXiv:1205.3005)."}, "notes": ["The bands, and so the gap, were made self-consistent with spin–orbit coupling, with no atom moved.", "The crystal has an inversion, which with time reversal keeps every level twofold, so no band's spins are split.", "Coordinates of k are in the reciprocal axes of the conventional cell.", "The remaining notes are on the crystal's structure and ground state.", "In a crystal of molecules, the gap in r²SCAN+rVV10 was typically 35 to 45% narrower than by G₀W₀ in our tests."], "values": {"r²SCAN_gap_without_the_coupling_eV": 5.02, "r²SCAN_gap_with_the_coupling_eV": 5.01, "valence_top_at": "zone-boundary point k = (0.5, −0.5, 0)", "conduction_bottom_at": "near k = (0.25, −0.25, 0.08)", "valence_spin_splitting_meV": 0, "valence_spin_splitting_coefficient_α_eV_Å": 0, "conduction_spin_splitting_meV": 0, "conduction_spin_splitting_coefficient_α_eV_Å": 0}, "structure": {"cell": {"a": 6.884, "b": 7.973, "c": 8.6, "alpha": 67.61, "beta": 84.49, "gamma": 89.15}, "sites": [["C", "2i", 0.1524, 0.4267, 0.2875], ["C", "2i", 0.1692, 0.8572, 0.3846], ["C", "2i", 0.2307, 0.2516, 0.8756], ["C", "2i", 0.2725, 0.2601, 0.3092], ["C", "2i", 0.2997, 0.9864, 0.2371], ["C", "2i", 0.3205, 0.295, 0.0102], ["H", "2i", -0.0013, 0.3981, 0.2833], ["H", "2i", 0.0193, 0.8593, 0.3523], ["H", "2i", 0.0792, 0.2918, 0.8671], ["H", "2i", 0.0789, 0.1768, 0.1793], ["H", "2i", 0.1638, 0.4629, 0.3963], ["H", "2i", 0.1701, 0.8854, 0.4992], ["H", "2i", 0.2024, 0.5432, 0.1737], ["H", "2i", 0.2238, 0.7207, 0.4144], ["H", "2i", 0.2412, 0.1103, 0.8892], ["H", "2i", 0.2364, 0.1551, 0.4341], ["H", "2i", 0.2987, 0.948, 0.1281], ["H", "2i", 0.2947, 0.4366, 0.9911], ["H", "2i", 0.4297, 0.2879, 0.2926], ["H", "2i", 0.4505, 0.9891, 0.2655], ["H", "2i", 0.4773, 0.2715, 0.0081], ["N", "2i", 0.2318, 0.1788, 0.1835], ["Cl", "2i", 0.2083, 0.8159, 0.8479], ["Cl", "2i", 0.364, 0.3817, 0.6762]], "relaxed_in": "r²SCAN+rVV10", "starting_structure": "a measured one from the Crystallography Open Database"}, "ground_state": {"method": "r²SCAN+rVV10", "program": "dft", "energy_above_hull_meV_per_atom": 95, "magnetic_order": "none"}, "notes_on_the_results": {"notes": ["Without the coupling, neither edge is a threefold level that lies clear of the other bands, so no split-off energy is given.", "The remaining notes are on the crystal's structure and ground state.", "Its volume ends 5% smaller than in the measured structure from which it began. The calculation leaves out thermal and zero-point expansion."]}, "run_times": {"this_property": ["r²SCAN single point, 2 runs (48 atoms): 7 s (24 k-points) and 16 s (96 k-points) on 16 vCPUs.", "r²SCAN single point with band energies, 3 runs (48 atoms, 24 k-points): from 10 s (bands at 108 k-points) to 11 s (bands at 53 k-points) on 16 vCPUs (AMD EPYC), summing to 31 s.", "r²SCAN+SOC single point with band energies (48 atoms, 24 k-points, with a search for the band edges over many further k-points): 17 s on 16 vCPUs (Intel Xeon).", "Together these used 19 vCPU-minutes."]}}